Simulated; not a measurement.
{"case": "Cl as an interstitial at the interface of Ti(0001) on 4H-SiC(0001)", "method": "The results below are calculated by density functional theory, and not measured. Each follows the name of its functional. The learned potential PET-MAD relaxed 133 starting structures. From its lowest, the roomiest holes and displacements of the best, r²SCAN in our DFT code (PAW, 500 eV, Gaussian smearing of 0.1 eV) relaxed 19 to 0.02 eV/Å on a shifted 4×4 k-mesh, and gave the listed sites' values on 8×8. The slab has a dipole correction. Its two ends are held, at the distance that PET-MAD's relaxation or else the clean cell gave, unless r²SCAN's stress across it was over 0.3 GPa and so reset that. HSE06, also in our DFT code, ran on the whole cell at r²SCAN's structures. Its value is its difference from r²SCAN on 5×5, added to r²SCAN's. Taking that on 4×4 instead moves the energies and shifts that are given by up to 0.03 eV. For 3 of HSE06's sites our DFT code warned that a state with a gap or unpaired electrons might lie lower, which wasn't pursued. Band edges are the bulk crystal's in the same functional, placed in the cell by the potential at its atoms. For the lower density, only each region's lowest site, and any undistorted rival of a distorted one, were relaxed again by r²SCAN in a wider cell, with spin where they had it and values on 3×3. The meshes leave a change of under about 0.03 eV between the densities unresolved. A site has spin only where a moment is given. Nothing has spin–orbit coupling.", "check_against_measurements": "Too few measurements were found to check this method on compounds: r²SCAN missed 5 measured shifts of the barrier, all but one by hydrogen at an unknown density, by 0.06 eV (root mean square), against 0.14 eV for guessing no change. At contacts on Si and Ge the same method failed its checks of both segregation energies and shifts. No measurement tested a segregation or partition energy at a contact on a compound, which site is lowest, the barriers themselves, or any value in HSE06 or at the lower density.", "numerical_checks": "In 24 cases at contacts, r²SCAN single points in VASP came within 0.08 eV of our DFT code's for one segregation energy each and any shift, and a finer k-mesh moved those by up to 0.04 eV. A longer search found no lower site for that energy but for a form of Se in Si that only a dense sheet can take. A slab thinner by a fifth moved four dopants' energies at one contact by up to 0.07 eV from the semiconductor's interior and 0.13 eV from the metal's.", "limits": "This is one ordered interface at 0 K, with one dopant atom in each cell. It has no steps, dislocations, vacancies, clusters or second phases, which can dominate a real sample, and nothing tests whether so much of the dopant would dissolve.", "interface": "Calculated figures here are r²SCAN's, unless another method is named. Ti (hcp, space group P6_3/mmc, with a = 2.93 and c = 4.64 Å before straining) is laid with its (0001) face on 4H-SiC(0001), and its [1 0 −1 0] direction along the semiconductor's [1 0 −1 0]. The semiconductor has r²SCAN's own lattice, and the contact is strained to fit it, by +4.9% both along that direction and across it. That leaves it under a mean tension of 5.9 GPa, which a relaxed film lacks. That stress lowers a dopant's energy inside the contact by about 0.18 eV for each 5 Å³ that it adds, and does the opposite for one that shrinks the crystal. This orientation was picked because it fits a small cell, and needn't be the one in which a real film grows. The 4H-SiC ends in a plane of 4 Si. The next plane has 4 Ti, and the one over it 4 Ti. The bonds from the semiconductor to the contact, up to 1.2 times the sum of the covalent radii, are 12 Si–Ti of 2.66 Å and 4 C–Ti of 2.61 Å. The slab has 23 Å of the semiconductor under 16 Å of the contact. The contact's far face is held on the strained crystal's sites, and is covered by 4 hydrogen atoms, since it turned magnetic when bare. Hydrogen closes every bond of the semiconductor's far face. A thick or doped crystal would screen the semiconductor's polarisation, but this slab doesn't, so an electron's energy falls by 0.025 eV for each Å of depth. The learned potential PET-MAD searched over where the contact begins and how the two lie, with single atoms of Ti added or removed, and r²SCAN relaxed 3 of its lowest structures. The lowest of those was taken. Short anneals with that potential then found no lower arrangement of the same atoms. The search may have missed a lower structure, and kept only abrupt ones, so any mixing or further reaction of the two crystals is left out. The structure wasn't compared with a measured one.", "definitions": "The segregation energy is that of the cell with Cl on the lowest site found at the interface, less that with it on the lowest found in one side's interior, both as an interstitial. It is negative where the dopant prefers the interface, which reaches from about 2.6 Å under the boundary to 4.3 Å over it. The boundary is the height at which 4H-SiC, below, meets Ti. The energies in sites count from that lowest site at the interface. Every cell is neutral and has one dopant, so in an interior too the dopants form a sheet. Its carriers can pass to the other side, 1 to 2 nm away, so that reference isn't a bulk crystal's at a set Fermi level. The shift is the doped cell's barrier for electrons less the clean cell's, from the electrostatic potential at the deep atoms of each side, so that it includes any band bending in the first 1 to 2 nm. The barrier for holes changes by as much the other way. A barrier lies between the Fermi level and a band edge of bulk 4H-SiC, and is negative where the Fermi level is in that band. Cl was also tried in place of Ti, with DFT only where the potential put that near the lowest. Sites that replace different atoms are compared at the chemical potentials that the crystals SiC and Ti set. It wasn't tried in place of C or Si, where it may lie lower.", "warnings": ["In r²SCAN the fit leaves Ti under a mean tension of 5.9 GPa, which can move a misfitting dopant's energy there by tenths of an eV from a relaxed film's.", "Some of these results are doubtful; see the notes after them."], "dopant_density_in_1e14_per_cm2": 3.05, "segregation_energy_eV": {"from the interior of 4H-SiC": {"r2SCAN": -10.21, "HSE06": -10.16}, "from the interior of Ti": {"r2SCAN": -0.21, "HSE06": -0.25}}, "electron_barrier_shift_eV": {"r2SCAN": 0.02, "HSE06": 0.01}, "lowest_site_at_the_interface": {"relaxed_in": "r2SCAN", "place": "the interface", "sort": "as an interstitial", "height_over_the_boundary_A": 4.5, "neighbours": "6 Ti at 2.34 Å"}, "partition_energy_eV": {"inside Ti less inside 4H-SiC": {"r2SCAN": -10.0, "HSE06": -9.91}}, "barriers_eV": {"r2SCAN": {"clean": {"for electrons": 0.95, "for holes": 1.65}, "doped": {"for electrons": 0.97, "for holes": 1.63}}, "HSE06": {"clean": {"for electrons": 1.06, "for holes": 2.08}, "doped": {"for electrons": 1.07, "for holes": 2.07}}}, "at_a_lower_density_in_r2SCAN": {"dopant_density_in_1e14_per_cm2": 0.76, "segregation_energy_eV": {"from the interior of 4H-SiC": -10.8, "from the interior of Ti": -0.21}, "electron_barrier_shift_eV": 0.0, "neighbours_at_the_interface": "6 Ti at 2.31 to 2.32 Å"}, "sites": [{"relaxed_in": "r2SCAN", "place": "the interior of 4H-SiC", "sort": "as an interstitial", "height_over_the_boundary_A": -15.1, "neighbours": "1 C at 1.70 Å and 2 Si at 2.06 to 2.31 Å", "largest_move_of_another_atom_A": 0.8, "counts_as_the_interface": false, "energy_eV": {"r2SCAN": 10.25}}, {"relaxed_in": "r2SCAN", "place": "the interior of 4H-SiC", "sort": "as an interstitial", "height_over_the_boundary_A": -10.1, "neighbours": "1 C at 1.70 Å and 2 Si at 2.05 to 2.31 Å", "largest_move_of_another_atom_A": 0.8, "counts_as_the_interface": false, "energy_eV": {"r2SCAN": 10.21, "HSE06": 10.16}, "raises_the_upper_ends_levels_against_the_lowers_by_eV": {"r2SCAN": 0.21}}, {"relaxed_in": "r2SCAN", "place": "the interface", "sort": "as an interstitial", "height_over_the_boundary_A": 2.1, "neighbours": "6 Ti at 2.31 to 2.32 Å", "counts_as_the_interface": true, "energy_eV": {"r2SCAN": 0.38}, "electron_barrier_shift_eV": {"r2SCAN": -0.16}}, {"relaxed_in": "r2SCAN", "place": "the interface", "sort": "as an interstitial", "height_over_the_boundary_A": 2.3, "neighbours": "6 Ti at 2.25 to 2.39 Å", "largest_move_of_another_atom_A": 0.6, "counts_as_the_interface": true, "energy_eV": {"r2SCAN": 0.9}, "electron_barrier_shift_eV": {"r2SCAN": -0.1}}, {"relaxed_in": "r2SCAN", "place": "the interface", "sort": "as an interstitial", "height_over_the_boundary_A": 4.5, "neighbours": "6 Ti at 2.34 Å", "counts_as_the_interface": true, "energy_eV": {"r2SCAN": 0.0, "HSE06": 0.0}, "electron_barrier_shift_eV": {"r2SCAN": 0.02, "HSE06": 0.01}}, {"relaxed_in": "r2SCAN", "place": "the interface", "sort": "as an interstitial", "height_over_the_boundary_A": 4.5, "neighbours": "6 Ti at 2.30 to 2.39 Å", "counts_as_the_interface": true, "energy_eV": {"r2SCAN": 0.86}, "electron_barrier_shift_eV": {"r2SCAN": 0.02}}, {"relaxed_in": "r2SCAN", "place": "the interior of Ti", "sort": "as an interstitial", "height_over_the_boundary_A": 8.8, "neighbours": "6 Ti at 2.33 to 2.34 Å", "counts_as_the_interface": false, "energy_eV": {"r2SCAN": 0.21, "HSE06": 0.25}}, {"relaxed_in": "r2SCAN", "place": "the interior of Ti", "sort": "as an interstitial", "height_over_the_boundary_A": 11.0, "neighbours": "6 Ti at 2.33 Å", "counts_as_the_interface": false, "energy_eV": {"r2SCAN": 0.22}}], "change_in_an_electrons_potential_energy": {"about": "In r²SCAN, with the dopant on that lowest site: the median over the other atoms in slices of 4 Å, against the deep atoms of 4H-SiC.", "height_over_the_boundary_A": [-24, -22, -18, -14, -10, -6, -2, 2, 7, 10, 13, 17], "eV": [0.0, 0.0, 0.0, 0.0, 0.0, 0.0, 0.0, -0.04, -0.04, -0.01, -0.02, -0.02]}, "structures": {"about": "Cartesian positions in Å, both relaxed in r²SCAN. The doped one has the lowest site at the interface, and began from PET-MAD's relaxed structure. Atoms count from 1.", "cell": [[6.1552, 0.0, 0.0], [-3.0776, 5.3306, 0.0], [0.0, 0.0, 55.9466]], "boundary_z": 31.84, "held_atoms": [1, 2, 9, 10, 17, 18, 25, 26, 33, 34, 35, 36, 100, 101, 105, 106, 110, 111, 115, 116, 117, 118, 119, 120], "clean": ["C 6.144 0.008 7.600", "Si 1.528 4.450 8.190", "C 1.528 4.450 10.075", "Si -0.011 3.562 10.710", "C -0.011 3.562 12.601", "Si 1.528 4.450 13.229", "C 1.528 4.450 15.113", "Si 6.144 0.008 15.748", "C 4.606 2.673 7.600", "Si 3.067 1.785 8.190", "C 3.067 1.785 10.075", "Si 1.528 0.896 10.710", "C 1.528 0.897 12.601", "Si 3.067 1.785 13.229", "C 3.067 1.785 15.113", "Si 4.606 2.674 15.748", "C 3.067 0.008 7.600", "Si -1.550 4.450 8.190", "C -1.550 4.450 10.075", "Si 3.067 3.562 10.710", "C 3.067 3.562 12.601", "Si -1.550 4.450 13.229", "C -1.550 4.450 15.113", "Si 3.067 0.008 15.748", "C 1.528 2.673 7.600", "Si -0.011 1.785 8.190", "C -0.011 1.785 10.075", "Si 4.606 0.896 10.710", "C 4.606 0.897 12.601", "Si -0.011 1.785 13.229", "C -0.011 1.785 15.113", "Si 1.528 2.674 15.748", "H 6.144 0.008 6.500", "H 4.606 2.673 6.500", "H 3.067 0.008 6.500", "H 1.528 2.673 6.500", "C 6.145 0.009 17.639", "Si 1.528 4.451 18.267", "C 1.529 4.451 20.152", "Si -0.010 3.562 20.786", "C 4.606 2.674 17.639", "Si 3.067 1.785 18.267", "C 3.067 1.786 20.152", "Si 1.529 0.897 20.786", "C 3.067 0.008 17.639", "Si -1.549 4.451 18.267", "C -1.549 4.451 20.152", "Si 3.067 3.562 20.786", "C 1.528 2.674 17.639", "Si -0.011 1.785 18.267", "C -0.010 1.786 20.152", "Si 4.606 0.897 20.786", "C -0.010 3.562 22.677", "Si 1.529 4.451 23.305", "C 1.530 4.451 25.190", "Si 6.146 0.009 25.825", "C 6.147 0.009 27.717", "Si 1.531 4.451 28.342", "C 1.532 4.451 30.221", "Si -0.007 3.562 30.856", "C 4.607 0.897 22.677", "Si -0.010 1.786 23.305", "C -0.009 1.786 25.190", "Si 1.530 2.674 25.825", "C 1.530 2.674 27.717", "Si -0.008 1.786 28.342", "C -0.007 1.786 30.221", "Si 4.610 0.897 30.856", "Ti 4.614 2.675 35.059", "Ti 3.082 1.785 37.312", "Ti -1.547 4.452 32.831", "Ti 3.076 0.009 35.059", "Ti -1.534 4.451 37.312", "Ti -0.008 1.787 32.831", "C 3.068 3.562 22.677", "Si -1.549 4.451 23.305", "C -1.548 4.451 25.190", "Si 3.068 0.009 25.825", "C 3.069 0.009 27.717", "Si -1.547 4.451 28.342", "C -1.546 4.451 30.221", "Si 3.071 3.562 30.856", "C 1.529 0.897 22.677", "Si 3.068 1.786 23.305", "C 3.068 1.786 25.190", "Si 4.607 2.674 25.825", "C 4.608 2.674 27.717", "Si 3.069 1.786 28.342", "C 3.071 1.786 30.221", "Si 1.532 0.897 30.856", "Ti 1.537 2.675 35.059", "Ti 0.005 1.785 37.312", "Ti 1.531 4.452 32.831", "Ti 6.153 0.009 35.059", "Ti 1.543 4.451 37.312", "Ti 3.069 1.787 32.831", "Ti 0.003 0.012 39.539", "Ti 1.542 4.457 41.777", "Ti -0.004 0.022 43.997", "Ti 1.534 4.468 46.282", "Ti -0.005 0.026 48.515", "Ti -1.536 2.678 39.539", "Ti 3.081 1.792 41.777", "Ti -1.543 2.688 43.997", "Ti 3.073 1.803 46.282", "Ti -1.544 2.692 48.515", "Ti 3.080 0.012 39.539", "Ti -1.536 4.457 41.777", "Ti 3.073 0.022 43.997", "Ti -1.544 4.468 46.282", "Ti 3.073 0.026 48.515", "Ti 1.542 2.678 39.539", "Ti 0.003 1.792 41.777", "Ti 1.535 2.688 43.997", "Ti -0.005 1.803 46.282", "Ti 1.534 2.692 48.515", "H 3.073 3.580 49.447", "H 4.612 0.915 49.447", "H -0.005 3.580 49.447", "H 1.534 0.915 49.447"], "doped": ["C 6.144 0.008 7.168", "Si 1.528 4.450 7.758", "C 1.529 4.451 9.643", "Si -0.010 3.562 10.278", "C -0.010 3.563 12.169", "Si 1.529 4.451 12.797", "C 1.530 4.452 14.682", "Si 6.146 0.009 15.316", "C 4.606 2.673 7.168", "Si 3.067 1.785 7.758", "C 3.067 1.785 9.643", "Si 1.528 0.897 10.278", "C 1.529 0.897 12.169", "Si 3.068 1.786 12.797", "C 3.068 1.786 14.682", "Si 4.607 2.675 15.316", "C 3.067 0.008 7.168", "Si -1.550 4.450 7.758", "C -1.549 4.451 9.643", "Si 3.067 3.562 10.278", "C 3.068 3.563 12.169", "Si -1.548 4.451 12.797", "C -1.548 4.452 14.682", "Si 3.068 0.009 15.316", "C 1.528 2.673 7.168", "Si -0.011 1.785 7.758", "C -0.010 1.785 9.643", "Si 4.606 0.897 10.278", "C 4.607 0.897 12.169", "Si -0.010 1.786 12.797", "C -0.009 1.786 14.682", "Si 1.530 2.675 15.316", "H 6.144 0.008 6.068", "H 4.606 2.673 6.068", "H 3.067 0.008 6.068", "H 1.528 2.673 6.068", "C 6.146 0.010 17.208", "Si 1.530 4.452 17.835", "C 1.531 4.452 19.720", "Si -0.008 3.564 20.355", "C 4.608 2.675 17.208", "Si 3.069 1.787 17.835", "C 3.069 1.787 19.720", "Si 1.531 0.898 20.355", "C 3.069 0.010 17.208", "Si -1.548 4.452 17.835", "C -1.547 4.452 19.720", "Si 3.069 3.564 20.355", "C 1.530 2.675 17.208", "Si -0.009 1.787 17.835", "C -0.008 1.787 19.720", "Si 4.608 0.898 20.355", "C -0.008 3.564 22.246", "Si 1.531 4.452 22.874", "C 1.531 4.452 24.760", "Si 6.148 0.010 25.395", "C 6.148 0.011 27.287", "Si 1.531 4.453 27.911", "C 1.529 4.452 29.790", "Si -0.007 3.565 30.445", "C 4.609 0.898 22.246", "Si -0.008 1.787 22.874", "C -0.007 1.787 24.760", "Si 1.532 2.675 25.395", "C 1.533 2.676 27.287", "Si -0.007 1.789 27.911", "C -0.006 1.791 29.789", "Si 4.620 0.895 30.425", "Ti 4.505 2.608 34.610", "Ti 3.074 1.788 37.179", "Ti -1.569 4.461 32.437", "Ti 3.059 0.137 34.609", "Ti -1.655 4.508 37.335", "Ti -0.005 1.764 32.438", "C 3.070 3.564 22.246", "Si -1.547 4.452 22.874", "C -1.546 4.452 24.760", "Si 3.070 0.011 25.395", "C 3.070 0.012 27.287", "Si -1.545 4.452 27.911", "C -1.543 4.451 29.789", "Si 3.071 3.576 30.425", "C 1.531 0.898 22.246", "Si 3.070 1.787 22.874", "C 3.070 1.787 24.758", "Si 4.608 2.675 25.395", "C 4.608 2.675 27.287", "Si 3.070 1.788 27.920", "C 3.071 1.788 29.803", "Si 1.523 0.893 30.425", "Ti 1.647 2.620 34.607", "Ti 0.007 1.661 37.333", "Ti 1.550 4.470 32.439", "Ti 6.152 0.010 34.735", "Ti 1.642 4.526 37.331", "Ti 3.067 1.789 32.351", "Ti 0.007 0.009 39.601", "Ti 1.519 4.454 41.779", "Ti -0.001 0.021 43.990", "Ti 1.534 4.469 46.282", "Ti -0.005 0.026 48.515", "Ti -1.559 2.653 39.495", "Ti 3.077 1.793 41.762", "Ti -1.540 2.686 43.996", "Ti 3.073 1.803 46.282", "Ti -1.544 2.692 48.515", "Ti 3.074 0.042 39.494", "Ti -1.519 4.443 41.776", "Ti 3.073 0.021 43.997", "Ti -1.544 4.469 46.282", "Ti 3.073 0.026 48.515", "Ti 1.569 2.671 39.500", "Ti 0.004 1.814 41.779", "Ti 1.536 2.690 43.996", "Ti -0.005 1.803 46.282", "Ti 1.534 2.692 48.515", "H 3.073 3.580 49.447", "H 4.612 0.915 49.447", "H -0.005 3.580 49.447", "H 1.534 0.915 49.447", "Cl 6.152 3.564 35.972"]}, "notes_on_the_results": {"warnings": ["The clean cell has a built-in field, so its band edges are followed to the boundary, and in r²SCAN its barriers change by 0.02 eV for each Å by which that is placed differently.", "In r²SCAN the segregation energy from 4H-SiC changes by −0.59 eV at the lower density, so the main value isn't a lone dopant's."]}, "run_times": ["r²SCAN relaxation in our DFT code, 51 runs (120 to 121 atoms): 82 to 2,247 s each on 16 vCPUs (AMD EPYC, Intel Xeon).", "search of the dopant's sites with the learned potential PET-MAD (120 atoms): 349 s on 16 vCPUs (Intel Xeon).", "r²SCAN single point in our DFT code, 18 runs (120 to 121 atoms): 90 to 638 s each on 16 vCPUs (AMD EPYC).", "r²SCAN single point in our DFT code, 5 runs (121 to 481 atoms): 290 to 757 s each on 32 vCPUs (AMD EPYC).", "HSE06 single point in our DFT code, 8 runs (120 to 121 atoms): 216 to 607 s each on 32 vCPUs (AMD EPYC, Intel Xeon).", "r²SCAN relaxation in our DFT code, 4 runs (480 to 481 atoms): 293 to 1,033 s each on 32 vCPUs (AMD EPYC).", "r²SCAN band edges of a bulk crystal in our DFT code, 2 runs (8 atoms): 7 s each on 16 vCPUs (AMD EPYC).", "HSE06 band edges of a bulk crystal in our DFT code (8 atoms): 13 s on 16 vCPUs (AMD EPYC)."]}